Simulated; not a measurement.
{"reaction": "As(OEt)3 → As(OH)(OEt)2 + C2H4", "what": "Loss of an alkene from OEt in triethoxyarsine, in the gas", "ligands": {"OEt": "ethoxo", "OH": "hydroxo"}, "about": "Each species is calculated as one uncharged molecule in vacuum, in its lowest form found, whatever its form in a real solid, liquid or vapour. Molecules are chosen to fill series, and some have never been made.", "series": ["Loss of an alkene from OEt in M(OEt)3, in the gas", "Loss of an alkene from X in AsX3, in the gas"], "method": {"program": "Our DFT code, in Gaussian basis sets, with all electrons and scalar relativity (X2C).", "structures": "Shapes, conformers and spins were searched with the learned potential OrbMol-v2. The lowest few of each spin were then relaxed in PBE0-D3(BJ), which also gave the harmonic vibrations. That used x2c-TZVPPall on C and H, and the energies' basis on other atoms.", "energies": "Single points on those structures, each with a search for lower electronic states, in x2c-TZVPPall (quadruple zeta from K on) with added diffuse functions, and with no counterpoise correction. Open shells are unrestricted, and so is a singlet where that lowers it. Each species has the spin that is lowest in ωB97M-V, which is the main method. ωB97M(2) is a double hybrid.", "CCSD(T)": "On restricted Hartree–Fock orbitals, in x2c-TZVPPall, plus MP2's change on going to x2c-QZVPPall with added diffuse functions. Hf to Hg instead have cc-pwCVTZ-PP and cc-pwCVQZ-PP, with core potentials. The valence is correlated, with any shells just under it, and the rest is frozen. It isn't extrapolated to a complete basis.", "ωB97M-V in PySCF": "A repeat in a second code, PySCF, on the same structures, in def2-TZVPPD, which has core potentials beyond Kr and otherwise no relativity.", "thermal_terms": "An ideal gas at 1 bar, of rigid rotors with PBE0-D3(BJ)'s unscaled harmonic vibrations. The entropy of modes under about 100 cm⁻¹ is damped by Grimme's formula. Only one conformer counts, so entropies and free energies of floppy molecules are rough. All the methods share these terms, and the spin–orbit shift.", "charges_and_bond_orders": "Intrinsic charges and spin populations come from our DFT code's own form of intrinsic atomic orbitals, and bond orders are Wiberg–Mayer indices in similar orbitals.", "spin_orbit_coupling": "Only degenerate radicals' first-order lowering is counted, from their PBE0 orbitals, or for a free atom from our DFT code's built-in PBE atom."}, "check_against_measurements": "This kind of step is unchecked, as the check had no such case. On 16 measured enthalpies of reductive elimination (of H2, CH4, SiH4 or a halogen, mostly from groups 13 and 14), ωB97M-V is off by a mean of 11 kJ/mol (3.7%), and passes the marks that were set beforehand.", "check_of_the_search": "Of 139 random reactions that were searched again, with 2.5 times the effort and other random starts, 0 of 263 species and 2 of 32 saddles came out over 4 kJ/mol lower. The largest fall in a barrier was 41 kJ/mol (13%). The reaction enthalpies moved by a mean of 0.1 kJ/mol (0.04%). That leaves out 1 whose repeat hadn't ended.", "products_less_reactants": {"enthalpy_at_298_K_kJ_per_mol": {"ωB97M-V": 52.9, "PBE0-D3(BJ)": 65.3, "r²SCAN-D4": 60.0, "ωB97M(2)": 56.0, "CCSD(T)": 50.7, "ωB97M-V in PySCF": 54.2}, "agreement": "The 6 values agree on its sign. They span 15 kJ/mol, or 28% of ωB97M-V's.", "its_parts_kJ_per_mol": {"ωB97M-V electronic energy": 64.8, "spin–orbit shift": 0.0, "PBE0-D3(BJ) zero-point energy": -14.8, "heating to 298 K": 2.9}, "PBE0-D3(BJ)_entropy_at_298_K_J_per_mol_K": 164, "ωB97M-V_Gibbs_energy_at_1_bar_kJ_per_mol": {"298 K": 4, "500 K": -32, "700 K": -68}, "D3(BJ)_dispersion's_part_of_PBE0's_value_kJ_per_mol": 8.8}, "barrier": {"path": "One step, in the reactant's spin, in which a hydrogen moves from the alkyl group's second carbon to the ligand's donor atom, whose bond to that group breaks. No other mechanism was searched, and one may be faster.", "search": "It's the lowest found in 48 tries with the learned potential OrbMol-v2, refined in PBE0-D3(BJ). Only the potential's own saddle, which lies close by, was followed downhill to both sides.", "check_against_measurements": "This kind of step is unchecked, as the check had no such case. A check on 9 measured activation energies (of β-hydride elimination from alkyls of B, Al and Ga, and of the decay of SiH4, Si2H6 and GeH4) missed its marks, as only 5 gave a saddle in PBE0. With ωB97M-V added for such saddles, 9 of the same cases give one, and ωB97M-V is off by a mean of 10 kJ/mol (6.3%), and most on Si2H6, whose saddle lies under its products. Its changes between like molecules are 83% off, and too few are clear for a verdict.", "from_the_separate_reactants_to_the_saddle_without_tunnelling": {"enthalpy_at_298_K_kJ_per_mol": {"ωB97M-V": 247.3, "PBE0-D3(BJ)": 242.7, "r²SCAN-D4": 227.8, "ωB97M(2)": 248.0, "CCSD(T)": 250.1, "ωB97M-V in PySCF": 247.6}, "agreement": "The 6 values agree on its sign. They span 22 kJ/mol, or 9% of ωB97M-V's.", "its_parts_kJ_per_mol": {"ωB97M-V electronic energy": 268.4, "spin–orbit shift": 0.0, "PBE0-D3(BJ) zero-point energy": -20.7, "heating to 298 K": -0.4}, "PBE0-D3(BJ)_entropy_at_298_K_J_per_mol_K": -7, "ωB97M-V_Gibbs_energy_at_1_bar_kJ_per_mol": {"298 K": 249, "500 K": 250, "700 K": 250}, "D3(BJ)_dispersion's_part_of_PBE0's_value_kJ_per_mol": -4.5}, "saddle_in_PBE0-D3(BJ)": {"imaginary_wavenumber_cm⁻¹": 1724, "breaking": [{"bond": "C–H", "length_Å": 1.319, "order": 0.44}, {"bond": "O–C", "length_Å": 2.024, "order": 0.38}], "forming": [{"bond": "O–H", "length_Å": 1.353, "order": 0.31}], "moving_hydrogen's_intrinsic_charge_e": 0.35, "centre's_intrinsic_charge_e": 1.21, "atoms_Å": "As 0.000 0.000 0.000; C 1.056 3.239 -1.210; C 1.573 1.823 -1.334; O 0.523 0.886 -1.489; H 0.444 3.498 -2.077; H 0.446 3.349 -0.312; H 1.886 3.946 -1.153; H 2.190 1.573 -0.459; H 2.221 1.730 -2.212; C -1.365 -1.969 -3.114; C -1.863 -0.725 -2.725; O -1.173 -0.972 -0.839; H -0.984 -1.843 -1.857; H -2.043 -2.811 -3.181; H -0.472 -2.002 -3.726; H -2.882 -0.606 -2.380; H -1.299 0.182 -2.898; C -2.724 2.927 0.779; C -2.153 1.760 0.012; O -1.048 1.242 0.731; H -3.037 2.614 1.776; H -1.981 3.719 0.888; H -3.591 3.338 0.257; H -2.909 0.977 -0.115; H -1.834 2.081 -0.986"}}, "rates": {"method": "Transition-state theory for this one path, with no tunnelling or recrossing. It's capped where the step or its reverse would outrun the collisions of hard spheres 5 Å across. It's the forward rate alone, in the high-pressure limit, so a small molecule at a reactor's pressure can be far slower, and a surface far faster. The rates aren't checked against measurements, and an error of 10 kJ/mol changes one 8-fold at 300 °C. The methods share their entropies, whose error can be tenfold too, and isn't in the spread.", "200 °C": {"log10_of_the_rate_per_s": {"ωB97M-V": -14.6, "PBE0-D3(BJ)": -14.1, "r²SCAN-D4": -12.4, "ωB97M(2)": -14.7, "CCSD(T)": -14.9}, "spread_across_methods_in_powers_of_ten": 2.5, "in_ωB97M-V": {"set_by": "the saddle", "ΔH_kJ_per_mol": 248, "log10_of_the_prefactor_of_exp(−ΔH/RT)_per_s": 12.8}}, "300 °C": {"log10_of_the_rate_per_s": {"ωB97M-V": -9.7, "PBE0-D3(BJ)": -9.3, "r²SCAN-D4": -7.9, "ωB97M(2)": -9.8, "CCSD(T)": -10.0}, "spread_across_methods_in_powers_of_ten": 2.0, "in_ωB97M-V": {"set_by": "the saddle", "ΔH_kJ_per_mol": 249, "log10_of_the_prefactor_of_exp(−ΔH/RT)_per_s": 13.0}}, "400 °C": {"log10_of_the_rate_per_s": {"ωB97M-V": -6.2, "PBE0-D3(BJ)": -5.9, "r²SCAN-D4": -4.7, "ωB97M(2)": -6.3, "CCSD(T)": -6.5}, "spread_across_methods_in_powers_of_ten": 1.7, "in_ωB97M-V": {"set_by": "the saddle", "ΔH_kJ_per_mol": 249, "log10_of_the_prefactor_of_exp(−ΔH/RT)_per_s": 13.1}}}, "species": [{"species": "As(OEt)3", "name": "triethoxyarsine", "formula": "C6H15AsO3", "spin": "singlet", "starts_relaxed": {"by the learned potential": 48, "by DFT, until clearly higher": 3}, "in_PBE0-D3(BJ)": {"bonds_to_the_centre": [{"ligand": "OEt", "count": 1, "distances_Å": {"As–O": 1.79}, "bond_order": 0.77, "relaxed_force_constant_N_per_m": 328, "ligand's_intrinsic_charge_e": -0.43}, {"ligand": "OEt", "count": 1, "distances_Å": {"As–O": 1.773}, "bond_order": 0.8, "relaxed_force_constant_N_per_m": 356, "ligand's_intrinsic_charge_e": -0.42}, {"ligand": "OEt", "count": 1, "distances_Å": {"As–O": 1.757}, "bond_order": 0.86, "relaxed_force_constant_N_per_m": 369, "ligand's_intrinsic_charge_e": -0.4}], "angles_degrees": {"O–As–O": [94, 97, 101]}, "centre's_charge_e": {"intrinsic": 1.24, "Bader": 1.8}, "dipole_moment_D": 1.46, "highest_filled_level_eV": -7.42, "orbital_gap_eV": 7.23, "zero_point_energy_kJ_per_mol": 556.2, "entropy_at_298_K_J_per_mol_K": 501, "strongest_harmonic_infrared_bands_[cm⁻¹,km/mol]": [[635, 116], [665, 108], [1078, 228], [1093, 245], [2992, 94]], "atoms_Å": "As 0.000 0.000 0.000; C 1.598 2.841 -2.347; C 1.202 2.234 -1.025; O 0.180 1.274 -1.243; H 1.990 2.077 -3.020; H 0.736 3.308 -2.825; H 2.368 3.603 -2.202; H 0.836 3.010 -0.342; H 2.076 1.769 -0.547; C -2.131 -2.335 -2.503; C -0.991 -1.431 -2.107; O -1.312 -0.819 -0.867; H -3.055 -1.763 -2.595; H -1.922 -2.811 -3.463; H -2.283 -3.114 -1.754; H -0.825 -0.659 -2.864; H -0.062 -2.011 -2.020; C -3.426 0.682 1.197; C -2.212 1.482 0.793; O -1.012 0.814 1.183; H -3.439 -0.275 0.675; H -3.422 0.494 2.272; H -4.338 1.228 0.946; H -2.209 1.664 -0.285; H -2.202 2.453 1.295"}}, {"species": "As(OH)(OEt)2", "name": "diethoxy(hydroxy)arsine", "formula": "C4H11AsO3", "spin": "singlet", "starts_relaxed": {"by the learned potential": 48, "by DFT, until clearly higher": 3}, "in_PBE0-D3(BJ)": {"bonds_to_the_centre": [{"ligand": "OH", "count": 1, "distances_Å": {"As–O": 1.768}, "bond_order": 0.85, "relaxed_force_constant_N_per_m": 368, "ligand's_intrinsic_charge_e": -0.42}, {"ligand": "OEt", "count": 1, "distances_Å": {"As–O": 1.791}, "bond_order": 0.78, "relaxed_force_constant_N_per_m": 330, "ligand's_intrinsic_charge_e": -0.43}, {"ligand": "OEt", "count": 1, "distances_Å": {"As–O": 1.772}, "bond_order": 0.82, "relaxed_force_constant_N_per_m": 338, "ligand's_intrinsic_charge_e": -0.42}], "angles_degrees": {"O–As–O": [92, 99, 102]}, "centre's_charge_e": {"intrinsic": 1.26, "Bader": 1.82}, "dipole_moment_D": 2.18, "highest_filled_level_eV": -7.75, "orbital_gap_eV": 7.47, "zero_point_energy_kJ_per_mol": 407.2, "entropy_at_298_K_J_per_mol_K": 447, "strongest_harmonic_infrared_bands_[cm⁻¹,km/mol]": [[661, 128], [928, 93], [1087, 171], [1104, 104], [3135, 92]], "atoms_Å": "As 0.000 0.000 0.000; O -1.493 -0.170 0.932; H -2.220 0.234 0.446; C -0.685 2.806 -2.853; C 0.014 1.638 -2.204; O -0.740 1.229 -1.072; H -0.132 3.137 -3.734; H -0.764 3.642 -2.158; H -1.692 2.523 -3.165; H 0.108 0.806 -2.911; H 1.030 1.926 -1.903; C -0.959 -2.870 -2.726; C -1.267 -1.776 -1.734; O -0.062 -1.403 -1.080; H -0.531 -3.736 -2.220; H -0.244 -2.523 -3.474; H -1.870 -3.184 -3.239; H -1.702 -0.908 -2.242; H -1.993 -2.124 -0.992"}}, {"species": "C2H4", "name": "ethylene", "formula": "C2H4", "smiles": "C=C", "spin": "singlet"}], "run_times": ["search over shapes, conformers and spins, with the learned potential OrbMol-v2, 3 runs (6 to 25 atoms): 14 to 218 s each on 4 vCPUs (AMD EPYC).", "PBE0-D3(BJ) relaxations and vibrations, in our DFT code, 2 runs (19 to 25 atoms): 282 to 409 s each on 8 vCPUs (AMD EPYC).", "single points in four functionals, with PBE0's charges and bond orders, in our DFT code, 3 runs (19 to 25 atoms): 101 to 177 s each on 8 vCPUs (AMD EPYC).", "PBE0-D3(BJ) relaxations and vibrations, in our DFT code (6 atoms): 10 s on 4 vCPUs (AMD EPYC).", "single points in four functionals, with PBE0's charges and bond orders, in our DFT code (6 atoms): 17 s on 4 vCPUs (AMD EPYC).", "CCSD(T) in a triple-zeta basis, and MP2 in a quadruple-zeta one, in our DFT code, 2 runs (25 atoms): 29 to 35 s each on one H200.", "CCSD(T) in a triple-zeta basis, and MP2 in a quadruple-zeta one, in our DFT code (19 atoms): 485 s on 16 vCPUs (AMD EPYC).", "CCSD(T) in a triple-zeta basis, and MP2 in a quadruple-zeta one, in our DFT code (6 atoms): 5 s on 4 vCPUs (AMD EPYC).", "search for the saddle point, with the learned potential OrbMol-v2 (25 atoms): 1,021 s on 4 vCPUs (AMD EPYC).", "PBE0-D3(BJ) saddle search and vibrations, in our DFT code (25 atoms): 215 s on 8 vCPUs (AMD EPYC)."]}